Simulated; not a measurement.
{"formula": "Nb2V4C3S3", "space_group": "C2/c", "property": "orbital make-up of the electronic states", "method": {"name": "r²SCAN, with Löwdin's projections of the states", "program": "our DFT code", "known_error": "In our tests on 61 crystals, our DFT code and VASP agreed within 0.05 eV on a centre and 1 point on a share nine times in ten, but another choice of orbitals often changes a share by 10 to 60% of itself, and typically moves a centre by 0.1 eV, or by 0.3 for an early metal's d and 0.7 for a metal's p."}, "notes": ["Our DFT code projects the states on free atoms' orbitals, made orthogonal by Löwdin's method, and our own script averages over energy, so counts and shares are approximate.", "A shell's centre is the mean energy of the middle 80% of its filled states, over all its element's atoms, and its marks are the means around their 10% and 90% points. Its count includes its share of the bonds, so a formally empty shell has one too.", "Energies are from the Fermi level, and states are counted down to −17 eV. A shell may have gaps between its marks, so its centre is a mean and needn't be a level. Weight in a distant band can pull a mark far out, and the centre too.", "Densities of states are of both spins, and are converged to about 5%, except beside narrow peaks and in dips. Those at the Fermi level are averaged over about 0.1 eV, so beside a steep edge they take in its tail.", "The rest of the states lies in shells that aren't named, such as most elements' outer s, or in no orbital, as between the atoms. Most metals' empty p shells aren't projected on, so their neighbours' counts and shares take in part of that weight.", "The remaining notes are on the crystal's structure and ground state.", "r²SCAN can give a metal moments that are too large, or that the real one lacks, and can choose the wrong order."], "structure": {"cell": {"a": 9.619, "b": 5.516, "c": 11.561, "beta": 106.02}, "sites": [["Nb", "8f", 0.0489, 0.0814, 0.9011], ["V", "8f", 0.116, 0.4175, 0.091], ["V", "8f", 0.2231, 0.4157, 0.4069], ["C", "4c", 0.25, 0.25, 0], ["C", "8f", 0.0845, 0.2659, 0.4972], ["S", "4e", 0, 0.5681, 0.25], ["S", "8f", 0.1752, 0.0906, 0.2511]], "relaxed_in": "r²SCAN", "starting_structure": "a calculated one from the Open Quantum Materials Database"}, "values": {"filled_shells": {"Nb 4d": {"electrons_per_atom": 4.1, "centre_eV": -4.29, "lower_mark_eV": null, "upper_mark_eV": -1.0}, "V 3d": {"electrons_per_atom": 3.8, "centre_eV": -2.95, "lower_mark_eV": -7.2, "upper_mark_eV": -0.4}, "C 2p": {"electrons_per_atom": 3.3, "centre_eV": -4.62, "lower_mark_eV": -6.5, "upper_mark_eV": -3.3}, "S 3p": {"electrons_per_atom": 4.6, "centre_eV": -5.41, "lower_mark_eV": -7.4, "upper_mark_eV": -2.8}}, "states_at_the_fermi_level_per_eV_per_atom": 0.46, "mean_states_per_eV_per_atom_in_ranges_from_the_fermi_level": {"−1.5 to 0 eV": 0.38, "−0.3 to 0 eV": 0.41, "0 to 0.3 eV": 0.52, "0 to 1.5 eV": 0.85}, "shares_at_the_fermi_level_percent": {"V 3d": 69, "Nb 4d": 20, "S 3p": 5, "C 2p": 3, "the rest": 4}, "states_at_the_fermi_level_per_eV_per_atom_of_its_element": {"Nb 4d": 0.54, "V 3d": 0.95, "C 2p": 0.055, "S 3p": 0.085}}, "ground_state": {"method": "r²SCAN", "program": "our DFT code", "energy_above_hull_meV_per_atom": 114, "magnetic_order": "antiferromagnetic"}, "notes_on_the_results": {"notes": ["Part of Nb 4d lies far down, among the s bands, which pull its lower mark down to −10.2 eV, so that isn't given as a value.", "Within 1.5 eV of the Fermi level the density of states, per eV and atom and averaged over about 0.1 eV, is highest (1.10) at +1.10 eV. Within 1.5 eV of the Fermi level it is lowest (0.26) at −1.25 eV."]}, "run_times": {"this_property": ["Our DFT code, r²SCAN single point with density of states (48 atoms, 112 k-points, 504-point k-mesh for the density of states, spin-polarised): 7.3 min on 16 vCPUs (AMD EPYC)."]}}